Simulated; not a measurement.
{"formula": "C14H28N2O6", "space_group": "P-1", "property": "spin–orbit splittings at the band edges", "method": {"name": "r²SCAN with spin–orbit coupling", "program": "dft", "known_error": "In our tests on 11 semiconductors with no atom heavier than tellurium, r²SCAN's split-off energies were typically 5% under the measured ones (in Carrier and Wei, arXiv:cond-mat/0403409), while its gaps are usually too narrow, and its spin splittings have had only one test against measurement (Sakano et al., arXiv:1205.3005)."}, "notes": ["The bands, and so the gap, were made self-consistent with spin–orbit coupling, with no atom moved.", "The crystal has an inversion, which with time reversal keeps every level twofold, so no band's spins are split.", "Coordinates of k are in the reciprocal axes of the conventional cell.", "The remaining notes are on the crystal's structure and ground state.", "In a crystal of molecules, the gap in r²SCAN+rVV10 was typically 35 to 45% narrower than by G₀W₀ in our tests."], "values": {"r²SCAN_gap_without_the_coupling_eV": 5.53, "r²SCAN_gap_with_the_coupling_eV": 5.53, "valence_top_at": "near k = (0.5, 0.42, −0.17)", "conduction_bottom_at": "near k = (0.19, 0.42, 0.35)", "valence_spin_splitting_meV": 0, "valence_spin_splitting_coefficient_α_eV_Å": 0, "conduction_spin_splitting_meV": 0, "conduction_spin_splitting_coefficient_α_eV_Å": 0}, "structure": {"cell": {"a": 5.74, "b": 7.407, "c": 9.586, "alpha": 79.56, "beta": 77.72, "gamma": 81.35}, "sites": [["C", "2i", 0.0134, 0.2623, 0.428], ["C", "2i", 0.0942, 0.0554, 0.4497], ["C", "2i", 0.2013, 0.3763, 0.3298], ["C", "2i", 0.2036, 0.1718, 1.0054], ["C", "2i", 0.2782, 0.0797, 0.777], ["C", "2i", 0.3373, 0.3389, 0.9463], ["C", "2i", 0.4172, 0.2425, 0.7093], ["H", "2i", 0.0253, 0.6875, 0.4674], ["H", "2i", 0.0105, 0.2072, 1.0051], ["H", "2i", 0.0885, 0.1177, 0.7678], ["H", "2i", 0.1351, 0.0081, 0.3444], ["H", "2i", 0.1545, 0.7094, 0.6127], ["H", "2i", 0.1441, 0.4411, 0.7786], ["H", "2i", 0.2289, 0.1205, 0.1158], ["H", "2i", 0.2628, 0.0284, 0.4899], ["H", "2i", 0.2602, 0.4529, 1.006], ["H", "2i", 0.352, 0.9601, 0.7231], ["H", "2i", 0.4007, 0.2876, 0.5964], ["H", "2i", 0.3932, 0.7914, 0.2849], ["H", "2i", 0.4271, 0.5103, 0.7468], ["H", "2i", 0.4734, 0.6955, 0.047], ["O", "2i", 0.133, 0.5194, 0.2476], ["O", "2i", 0.2952, 0.0246, 0.9248], ["O", "2i", 0.4182, 0.3244, 0.3382], ["N", "2i", 0.3239, 0.3982, 0.7915]], "relaxed_in": "r²SCAN+rVV10", "starting_structure": "a measured one from the Crystallography Open Database"}, "ground_state": {"method": "r²SCAN+rVV10", "program": "dft", "energy_above_hull_meV_per_atom": 130, "magnetic_order": "none"}, "notes_on_the_results": {"notes": ["Without the coupling, neither edge is a threefold level that lies clear of the other bands, so no split-off energy is given."]}, "run_times": {"this_property": ["r²SCAN single point, 2 runs (50 atoms): 7 s (24 k-points) and 17 s (105 k-points) on 16 vCPUs (AMD EPYC).", "r²SCAN single point with band energies, 3 runs (50 atoms, 24 k-points): from 9 s (bands at 30 k-points) to 13 s (bands at 75 k-points) on 16 vCPUs (AMD EPYC), summing to 32 s.", "r²SCAN+SOC single point with band energies (50 atoms, 24 k-points, with a search for the band edges over many further k-points): 21 s on 16 vCPUs (AMD EPYC).", "Together these used 21 vCPU-minutes."]}}